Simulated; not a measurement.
{"formula": "Ti12TaSn3", "space_group": "Pmmm", "property": "electric field gradients and quadrupole couplings", "method": {"name": "r²SCAN", "program": "dft", "known_error": "In our tests on 74 crystals, none a known magnet or with a U, 83 quadrupole couplings lay typically 10% from the measured ones, but small ones can be far off, and in four salts with nearly degenerate d orbitals Fe's Mössbauer splittings were mostly 1.6 to 3 times too large."}, "notes": ["The gradients are for atoms at rest. Vzz is the tensor's principal value of largest size. A coupling is the size of eQVzz/h, for the isotope's tabulated quadrupole moment Q (Stone, IAEA, INDC(NDS)-0833, 2021). A site's number counts its element's sites in the structure's order.", "Spin–orbit coupling is left out, which can move the gradients at and beside Ta and Sn. In our tests it moved some heavy elements' by next to nothing, and Bi's in Bi₂Se₃ by over half.", "The gradients are those of the magnetic state, whose order, uneven filling of the orbitals or slight distortion can give a site a gradient or an asymmetry that the structure's symmetry forbids. Where it makes a site's atoms differ, the largest is given. An NQR line leaves out the hyperfine field of that order, which would split it.", "The remaining notes are on the crystal's structure and ground state.", "r²SCAN can give a metal moments that are too large, or that the real one lacks, and can choose the wrong order."], "caution": "Some of these results are doubtful; see the notes after them.", "values": {"sites": {"Ti1": {"Vzz_1e21_V_per_m2": -3.84, "asymmetry": 0.15, "Vzz_axis": "along b", "isotope": "49Ti", "quadrupole_coupling_size_MHz": 22.9, "highest_NQR_line_MHz": 4.9}, "Ti2": {"Vzz_1e21_V_per_m2": -0.29, "asymmetry": 0.43, "Vzz_axis": "along c", "isotope": "49Ti", "quadrupole_coupling_size_MHz": 1.74, "highest_NQR_line_MHz": 0.366}, "Ti3": {"Vzz_1e21_V_per_m2": -3.79, "asymmetry": 0.2, "Vzz_axis": "along a", "isotope": "49Ti", "quadrupole_coupling_size_MHz": 22.6, "highest_NQR_line_MHz": 4.83}, "Ti4": {"Vzz_1e21_V_per_m2": 1.56, "asymmetry": 0.19, "Vzz_axis": "along c (towards a neighbouring Ti)", "isotope": "49Ti", "quadrupole_coupling_size_MHz": 9.34, "highest_NQR_line_MHz": 2.0}, "Ti5": {"Vzz_1e21_V_per_m2": -1.57, "asymmetry": 0.29, "Vzz_axis": "at 79° to its shortest bond (to Ti)", "isotope": "49Ti", "quadrupole_coupling_size_MHz": 9.36, "highest_NQR_line_MHz": 1.99}, "Ta": {"Vzz_1e21_V_per_m2": 15.1, "asymmetry": 0.32, "isotope": "181Ta", "quadrupole_coupling_size_MHz": 1156, "highest_NQR_line_MHz": 245}, "Sn1": {"Vzz_1e21_V_per_m2": -3.23, "asymmetry": 0.65}, "Sn2": {"Vzz_1e21_V_per_m2": 1.8, "asymmetry": 0.72}}}, "structure": {"cell": {"a": 5.243, "b": 5.276, "c": 10.396}, "sites": [["Ti", "2i", 0.2542, 0, 0], ["Ti", "2j", 0.2514, 0, 0.5], ["Ti", "2r", 0, 0.5, 0.1247], ["Ti", "2r", 0, 0.5, 0.3797], ["Ti", "4v", 0.5, 0.2505, 0.2409], ["Ta", "1f", 0.5, 0.5, 0], ["Sn", "1h", 0.5, 0.5, 0.5], ["Sn", "2q", 0, 0, 0.2517]], "relaxed_in": "r²SCAN", "starting_structure": "a calculated one from the Alexandria database"}, "ground_state": {"method": "r²SCAN", "program": "dft", "energy_above_hull_meV_per_atom": 24, "magnetic_order": "ferrimagnetic", "kind_of_order_is_decided_in_this_method": false}, "notes_on_the_results": {"notes": ["At Ta, Sn1 and Sn2, a coarser mesh of k-points may change the gradient by up to a quarter, or by 0.04 × 10²¹ V/m² where it is small.", "The remaining notes are on the crystal's structure and ground state.", "The magnetic order is undecided, since the lowest states are too close to rank with confidence."]}, "run_times": {"this_property": ["r²SCAN single point with electric field gradients, 2 runs (16 atoms, spin-polarised): 42 s (294 k-points) and 66 s (648 k-points) on 16 vCPUs (AMD EPYC)."]}}